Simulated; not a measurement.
{"material": "amorphous SiO₂/largely crystalline HfO₂ with an oxide layer of 50% Ho and 50% Tl", "family": "dipole layers between amorphous silica and largely crystalline hafnia", "design": {"dopant": "Ho", "codopant": "Tl", "share": 50}, "added_cations_1e14_per_cm2": {"Ho": 3.63, "Tl": 3.63}, "method": "Learned potentials made this structure. NEP89 quenched the two films, and PET-MAD relaxed them, and then, with every mass set to 25 u, melted the middle of the stack at 5000 K, held it at 3200 K for 4.5 ps, cooled it to 1400 K in 9 ps and then to 100 K, and relaxed it. r²SCAN in our DFT code at 500 eV (PAW, Γ point, dipole correction) then relaxed it for up to 12 steps, towards 0.12 eV/Å. Atoms tagged 0 stayed where the potentials put them, and those tagged 2 moved as one body. The undoped stacks' and crystalline oxides' values were calculated beforehand in our DFT code, with the same PAW files. A threshold shift is the vacuum step of a blank, which is the same stack with a layer of HfO₂, less this stack's. The learned potential is poor for open 4f shells, so it melted Y in place of Ho, and only the DFT relaxation tells the two apart. There Ho is trivalent, with its 4f electrons held in the core, so their levels are left out of the gap.", "check_against_measurements": "This method missed its check: for six elements, differences between mean shifts were 0.32 V off, where 0.25 was allowed and predicting no change gives 0.44. That supports a large change's direction, and not its size. The other quantities are unchecked. No measured shift was compared for Ho. No measured shift was compared for Tl.", "limits": "There is no silicon channel, gate metal or fixed charge, and the layer was put at the interface by hand. The potentials have no explicit long-range electrostatics. PET-MAD's energies favour large dipoles more than r²SCAN's do, so it probably exaggerates differences between layers. The slab's free faces can set its gap. The melt's height is fixed by an assumed volume for each oxide, which the added thickness mostly repeats.", "note": "This is one small glass. Its step scatters from glass to glass by 0.6 to 1.2 V, depending on the layer, so only the mean of many is a prediction. A state's shares are as our DFT code divides it among the atoms, and another division would give other shares.", "caution": "Some of these results are doubtful; see the notes after them.", "zero_of_the_shifts": "The blank only adds HfO₂ to HfO₂, which should shift nothing, yet its vacuum step lies 0.26 ± 0.05 V from that of the stack with no layer, for an unknown cause. So the zero of these shifts is unsure by about that much, and those from the blank were mostly more negative than the measured ones.", "threshold_shift_of_all_cells_V": {"mean": -0.807, "standard_error": 0.076, "cells": 126, "mean_from_the_stack_with_no_layer": -0.536}, "r2SCAN": {"vacuum_step_hafnia_less_silica_eV": -0.514, "slab_gap_eV": 3.074, "highest_filled_state_shares": {"Si": 0.01, "O": 0.6, "Hf": 0.02, "Tl": 0.35, "Ho": 0.03}, "lowest_empty_state_shares": {"Si": 0.02, "O": 0.4, "Hf": 0.13, "Tl": 0.44, "Ho": 0.02}, "threshold_shift_V": -1.578, "largest_force_left_eV_per_angstrom": 0.787, "dopants": {"Ho": {"effective_coordination_number": 5.36, "oxygen_bond_angstrom": 2.248, "share_of_its_oxygens_on_Si": 0.22, "share_of_its_oxygens_on_Hf": 0.72}, "Tl": {"effective_coordination_number": 3.81, "oxygen_bond_angstrom": 2.672, "share_of_its_oxygens_on_Si": 0.6, "share_of_its_oxygens_on_Hf": 0.4}}, "Si_O_Si_bridges": 43, "oxygens_on_one_Si": 9, "O_O_bonds": 0}, "structure_from_the_learned_potentials": {"cell_angstrom": [10.5, 10.5, 29.0], "elements": "Si O Si Si Si O O O O Si O O Si O O O O O Si O O Si O O Si Si O Si O Si O O O O Si O O Si O Si O O O Si Si O Si Si Si O Si O O O Si O O O O O O O O Si O O O O O Si O O O Hf Hf Hf Hf Hf Hf O Hf O Hf O O O O O Hf Hf O O O O Hf O O O Hf O O O O O Hf O O O O Hf Hf Hf Hf O O O O O O O O Hf O Hf O O O Hf O O O O Hf O O O O Hf O Hf O O Hf O O Tl Ho O Ho O Tl Tl Tl O O Ho Ho O O O", "tags": "1111011000111011111000110010011000100100011110010011110001100100001101111212212111112121222112222111121212112122121122111121122111221122222212221111111111111111", "positions_angstrom": [[7.912, 9.191, 11.929], [8.431, 0.211, 12.014], [5.27, 8.519, 10.715], [2.108, 6.924, 9.347], [8.864, 7.868, 6.33], [10.087, 2.151, 12.313], [1.126, 5.631, 9.303], [5.533, 2.681, 6.668], [7.373, 4.471, 6.028], [2.384, 2.802, 8.884], [10.016, 0.275, 17.837], [9.453, 4.267, 10.207], [4.843, 5.565, 11.762], [10.433, 10.126, 8.559], [4.111, 9.504, 10.095], [8.992, 1.343, 9.784], [8.368, 8.463, 10.508], [3.079, 1.501, 9.607], [7.662, 7.583, 9.322], [9.747, 3.645, 5.379], [7.304, 3.575, 8.472], [9.928, 2.061, 5.759], [5.105, 7.206, 11.658], [8.118, 8.313, 13.203], [4.35, 5.27, 8.788], [6.373, 3.944, 7.178], [2.09, 7.306, 10.953], [0.784, 9.171, 7.547], [3.167, 4.187, 8.669], [1.883, 6.276, 12.266], [0.924, 5.027, 11.806], [6.188, 0.344, 5.649], [8.029, 0.079, 7.494], [1.421, 7.861, 8.232], [0.538, 4.51, 10.328], [2.064, 2.247, 7.42], [4.922, 0.519, 8.002], [6.837, 3.26, 12.779], [10.311, 8.581, 6.41], [8.949, 4.845, 6.161], [3.718, 6.763, 8.867], [0.646, 8.68, 16.616], [6.178, 9.564, 11.735], [8.455, 4.632, 9.006], [4.379, 0.547, 9.518], [1.906, 10.106, 6.863], [2.13, 1.106, 6.287], [8.865, 1.68, 11.386], [5.07, 1.144, 6.502], [5.334, 5.141, 7.519], [5.275, 0.712, 12.17], [3.938, 0.171, 12.771], [5.385, 1.202, 10.611], [7.725, 5.983, 9.542], [7.746, 10.481, 5.889], [3.649, 1.097, 5.703], [9.071, 6.394, 5.656], [4.97, 4.993, 10.25], [5.841, 4.564, 12.549], [9.815, 1.931, 7.388], [0.899, 1.515, 5.288], [5.968, 1.847, 13.103], [9.45, 4.824, 7.718], [9.256, 0.728, 8.327], [8.181, 7.773, 7.816], [7.981, 8.925, 5.449], [3.372, 5.559, 12.49], [7.635, 2.764, 11.454], [8.751, 1.072, 5.172], [0.436, 10.325, 16.52], [6.128, 8.095, 9.417], [1.178, 3.094, 9.892], [10.331, 0.454, 15.162], [7.127, 9.119, 23.399], [5.388, 7.588, 18.584], [8.877, 6.535, 22.3], [5.375, 1.283, 22.298], [3.702, 4.879, 19.719], [5.375, 6.533, 22.301], [9.018, 8.933, 19.621], [7.19, 4.867, 19.728], [6.956, 0.932, 18.182], [0.26, 4.771, 19.612], [7.045, 6.164, 18.132], [1.874, 10.414, 23.769], [8.948, 3.842, 19.85], [0.13, 5.126, 21.821], [2.013, 6.289, 20.03], [0.126, 9.122, 23.4], [1.875, 6.533, 22.305], [0.123, 10.376, 21.816], [1.831, 0.938, 20.09], [0.299, 3.315, 18.095], [3.624, 10.371, 21.814], [0.126, 3.87, 23.402], [7.127, 2.396, 22.01], [1.874, 2.72, 23.825], [5.396, 6.319, 20.176], [8.714, 7.364, 18.303], [3.863, 1.092, 18.212], [8.722, 6.333, 20.12], [8.877, 7.971, 23.827], [3.968, 3.611, 17.957], [5.375, 10.412, 23.77], [7.162, 10.102, 19.664], [0.127, 7.652, 22.01], [3.803, 6.191, 18.099], [5.681, 5.159, 15.556], [8.874, 10.412, 23.774], [3.52, 10.172, 19.603], [8.877, 1.284, 22.3], [3.626, 9.12, 23.398], [0.095, 10.226, 19.753], [1.876, 7.973, 23.828], [5.408, 1.013, 20.235], [7.853, 3.597, 13.952], [7.128, 10.37, 21.814], [3.625, 7.646, 22.012], [3.714, 8.708, 18.022], [7.044, 8.684, 18.081], [1.658, 8.976, 19.438], [5.476, 2.301, 18.673], [0.125, 2.404, 22.007], [2.143, 2.468, 17.793], [5.334, 9.044, 19.957], [7.127, 7.646, 22.011], [8.873, 5.162, 23.772], [2.002, 7.383, 18.166], [8.869, 0.953, 20.183], [8.701, 2.609, 16.136], [5.376, 2.72, 23.824], [3.622, 5.119, 21.818], [0.243, 6.696, 15.357], [5.42, 3.745, 20.102], [7.123, 5.12, 21.816], [3.625, 2.397, 22.011], [5.374, 5.161, 23.774], [3.624, 3.868, 23.402], [8.877, 2.721, 23.827], [1.873, 1.285, 22.296], [1.235, 6.978, 13.546], [5.376, 7.971, 23.825], [7.126, 3.868, 23.4], [1.876, 5.163, 23.781], [8.837, 6.94, 16.241], [7.717, 0.444, 15.479], [3.665, 4.916, 16.141], [1.973, 6.411, 16.296], [10.105, 2.774, 14.515], [7.005, 3.583, 18.048], [6.562, 7.789, 14.926], [3.89, 10.429, 15.709], [1.543, 10.415, 12.046], [2.065, 3.736, 19.702], [0.109, 6.37, 18.278], [7.704, 4.681, 15.997], [8.863, 2.26, 18.268], [2.248, 3.221, 15.994], [10.129, 4.896, 15.07], [1.811, 0.599, 16.901]]}, "structure_after_r2SCAN": {"cell_angstrom": [10.5, 10.5, 29.0], "elements": "Si O Si Si Si O O O O Si O O Si O O O O O Si O O Si O O Si Si O Si O Si O O O O Si O O Si O Si O O O Si Si O Si Si Si O Si O O O Si O O O O O O O O Si O O O O O Si O O O Hf Hf Hf Hf Hf Hf O Hf O Hf O O O O O Hf Hf O O O O Hf O O O Hf O O O O O Hf O O O O Hf Hf Hf Hf O O O O O O O O Hf O Hf O O O Hf O O O O Hf O O O O Hf O Hf O O Hf O O Tl Ho O Ho O Tl Tl Tl O O Ho Ho O O O", "tags": "1111011000111011111000110010011000100100011110010011110001100100001101111212212111112121222112222111121212112122121122111121122111221122222212221111111111111111", "positions_angstrom": [[7.95, 9.182, 11.841], [8.49, 0.188, 12.018], [5.276, 8.509, 10.695], [2.113, 6.908, 9.313], [8.864, 7.868, 6.33], [10.218, 2.09, 12.292], [1.107, 5.636, 9.274], [5.533, 2.681, 6.668], [7.373, 4.471, 6.028], [2.384, 2.802, 8.884], [10.603, 0.141, 17.384], [9.452, 4.28, 10.222], [4.91, 5.547, 11.728], [10.433, 10.126, 8.559], [4.12, 9.488, 10.068], [9.008, 1.339, 9.785], [8.396, 8.531, 10.389], [3.086, 1.512, 9.605], [7.655, 7.575, 9.3], [9.747, 3.645, 5.379], [7.304, 3.575, 8.472], [9.928, 2.061, 5.759], [5.13, 7.194, 11.642], [8.199, 8.174, 13.01], [4.35, 5.27, 8.788], [6.373, 3.944, 7.178], [2.159, 7.273, 10.906], [0.784, 9.171, 7.547], [3.167, 4.187, 8.669], [1.986, 6.242, 12.19], [1.014, 4.99, 11.773], [6.188, 0.344, 5.649], [8.029, 0.079, 7.494], [1.421, 7.861, 8.232], [0.542, 4.51, 10.304], [2.064, 2.247, 7.42], [4.922, 0.519, 8.002], [6.852, 3.204, 12.756], [10.311, 8.581, 6.41], [8.949, 4.845, 6.161], [3.718, 6.763, 8.867], [1.255, 8.531, 16.297], [6.215, 9.554, 11.686], [8.457, 4.629, 9.01], [4.361, 0.536, 9.51], [1.906, 10.106, 6.863], [2.13, 1.106, 6.287], [8.952, 1.661, 11.402], [5.07, 1.144, 6.502], [5.334, 5.141, 7.519], [5.276, 0.675, 12.113], [3.946, 0.098, 12.686], [5.403, 1.184, 10.568], [7.734, 5.983, 9.546], [7.746, 10.481, 5.889], [3.649, 1.097, 5.703], [9.071, 6.394, 5.656], [5.022, 4.989, 10.216], [5.888, 4.534, 12.506], [9.815, 1.931, 7.388], [0.899, 1.515, 5.288], [5.927, 1.826, 13.041], [9.45, 4.824, 7.718], [9.256, 0.728, 8.327], [8.181, 7.773, 7.816], [7.981, 8.925, 5.449], [3.446, 5.5, 12.463], [7.703, 2.722, 11.46], [8.751, 1.072, 5.172], [1.071, 10.162, 16.13], [6.117, 8.056, 9.4], [1.151, 3.093, 9.848], [11.058, 0.219, 14.702], [7.773, 8.944, 22.937], [6.023, 7.422, 18.139], [9.523, 6.36, 21.838], [6.021, 1.108, 21.836], [4.34, 4.705, 19.269], [6.021, 6.358, 21.839], [9.682, 8.786, 19.219], [7.826, 4.68, 19.285], [7.59, 0.782, 17.711], [0.869, 4.616, 19.15], [7.702, 6.016, 17.763], [2.52, 10.239, 23.307], [9.563, 3.662, 19.382], [0.776, 4.952, 21.359], [2.596, 6.113, 19.571], [0.772, 8.947, 22.938], [2.521, 6.358, 21.843], [0.769, 10.201, 21.354], [2.465, 0.803, 19.624], [0.919, 3.144, 17.684], [4.27, 10.196, 21.352], [0.772, 3.695, 22.94], [7.773, 2.221, 21.548], [2.52, 2.545, 23.363], [6.022, 6.146, 19.726], [9.345, 7.239, 17.935], [4.488, 0.942, 17.789], [9.456, 6.127, 19.674], [9.523, 7.796, 23.365], [4.584, 3.446, 17.431], [6.021, 10.237, 23.308], [7.793, 9.968, 19.218], [0.773, 7.477, 21.548], [4.429, 6.025, 17.683], [6.248, 5.475, 15.348], [9.52, 10.238, 23.312], [4.146, 10.002, 19.159], [9.523, 1.109, 21.837], [4.272, 8.944, 22.936], [0.735, 10.1, 19.299], [2.522, 7.798, 23.366], [6.076, 0.856, 19.766], [7.812, 3.455, 13.957], [7.774, 10.194, 21.352], [4.271, 7.471, 21.55], [4.334, 8.55, 17.588], [7.694, 8.532, 17.708], [2.296, 8.826, 19.03], [6.104, 2.129, 18.193], [0.771, 2.229, 21.545], [2.761, 2.324, 17.366], [5.953, 8.884, 19.503], [7.773, 7.471, 21.549], [9.519, 4.987, 23.309], [2.667, 7.236, 17.76], [9.504, 0.809, 19.719], [9.466, 2.466, 15.696], [6.022, 2.545, 23.362], [4.268, 4.944, 21.356], [0.731, 6.521, 15.26], [6.049, 3.568, 19.615], [7.769, 4.945, 21.354], [4.271, 2.222, 21.548], [6.02, 4.986, 23.312], [4.27, 3.693, 22.939], [9.523, 2.546, 23.365], [2.519, 1.11, 21.834], [1.397, 7.057, 13.416], [6.022, 7.796, 23.363], [7.772, 3.693, 22.937], [2.522, 4.988, 23.319], [9.321, 6.903, 15.882], [8.316, 0.463, 14.94], [4.257, 4.826, 15.713], [2.658, 6.298, 15.884], [11.085, 2.681, 14.401], [7.637, 3.429, 17.56], [6.881, 7.753, 14.908], [4.524, 10.276, 15.325], [1.361, 10.002, 12.304], [2.707, 3.579, 19.236], [0.719, 6.174, 17.684], [8.266, 4.587, 15.638], [9.481, 2.102, 17.808], [2.686, 3.09, 15.525], [10.586, 4.761, 14.799], [2.431, 0.448, 16.521]]}, "notes_on_the_results": {"known_limit": "Where our DFT code holds a lanthanide's 4f shell in the core, it uses pslibrary's PAW files with an added f projector. That projector was set by agreement with VASP, so a repeat in VASP isn't wholly independent. "}, "run_times": ["melt and quench of 2 cells with the learned potential PET-MAD, 64 runs (160 atoms): 2,707 to 10,926 s each on 4 vCPUs (AMD EPYC, Intel Xeon).", "r²SCAN relaxation in our DFT code, 126 runs (160 atoms): 123 to 1,698 s each on 16 vCPUs (AMD EPYC, Intel Xeon).", "HSE06 single point in our DFT code, 4 runs (160 atoms): 469 to 783 s each on 16 vCPUs (AMD EPYC, Intel Xeon)."]}